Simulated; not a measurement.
{"material": "amorphous Si₅₁B₃₄Y₁₅ oxynitride with 51% N", "family": "silicate glasses and oxynitrides", "design": {"base": "Si", "second": "B", "second_percent": 34, "third": "Y", "third_percent": 15, "fourth": null, "fourth_percent": 0, "nitrogen": 51}, "nominal_atomic_percent": {"B": 14.18, "N": 29.74, "O": 28.57, "Si": 21.26, "Y": 6.25}, "method": "One cell of this glass, which learned potentials quenched from the melt and DFT then relaxed. One cell's values scatter about the glass's. Springs kept the hot anions from pairing. So fast a quench leaves more disorder than a real glass has, and the composition may really crystallise or unmix. VASP then calculated the cells in r²SCAN+rVV10 at one k-point, without spin. A cell counts as relaxed if no force is over 0.15 eV/Å. A learned potential proposes how the ions follow a strain or a field, and directions in which it slides are pinned. That can leave one cell's modulus a fifth too high. The moduli are Voigt's averages, an upper bound. Neighbours are counted within 1.32 times the cation's usual distance to its three nearest anions, and their means are over the cations. The mean bond length averages each kind of bond's median. The formation energy is from the elements' crystals and molecules, whose runs had their own cutoff and k-meshes, with no correction. The electrons' responses are plain r²SCAN's. The spectrum is of independent electrons on a finer mesh, with the empty bands raised by HSE06's shift. Tauc's line is fitted where α is 30,000 to 200,000 per cm, and no gap is given where it ends well below the cells' lowest transitions. The index is at 633 nm, from ε∞ in a finite field, with that spectrum's dispersion.", "check_against_measurements": {"summary": "Against measurements on dense films and bulk glasses of oxides and oxynitrides, this method's mean error, and its root-mean-square error in a change, were: density 1% low and 5% (45 cases); Young's modulus 18% low and 21% (29 cases); index 1% high and 3% (34 cases); dielectric constant κ 3% low and 37% (76 cases); Tauc gap 13% low and 23% (31 cases, and 1 with no value). Over amorphous materials of all sorts, they were 1% high and 2% for 50 bond lengths, and 1% high and 13% for 53 coordination numbers. No formation energy or thermal conductivity was compared.", "properties": {"density": {"bar": "met", "least_change_taken_as_resolved": "12%"}, "Young's modulus": {"bar": "missed, with an error in a change of 21% (23% among films), against a bar of 11% and 64% for predicting no change", "least_change_taken_as_resolved": "26%"}, "refractive index": {"bar": "missed, with an error in a change of 4.1% among films, against a bar of 3.5% and 19% for predicting no change", "least_change_taken_as_resolved": "7%"}, "dielectric constant κ": {"bar": "missed, with an error in a change of 37% (45% among films), against a bar of 15% and 90% for predicting no change", "least_change_taken_as_resolved": "45%"}, "Tauc gap": {"bar": "missed, with an error in a change of 23%, against a bar of 9% and 39% for predicting no change", "least_change_taken_as_resolved": "26%"}, "mean bond length": {"bar": "missed, with an error in a change of 2.7% among films, against a bar of 2% and 22% for predicting no change", "least_change_taken_as_resolved": "4%"}, "mean coordination number": {"bar": "missed, with an error in a change of 13% (15% among films), against a bar of 10% and 69% for predicting no change", "least_change_taken_as_resolved": "17%"}}}, "caution": "Some of these results are doubtful; see the notes after them.", "atoms_in_the_cell": {"B": 14, "N": 30, "O": 29, "Si": 22, "Y": 6}, "density_g_per_cm3": 3.013, "youngs_modulus_gpa": 128.122, "mean_coordination": 3.929, "mean_bond_length_angstrom": 1.779, "formation_energy_ev_per_atom": -1.973, "bulk_modulus_gpa": 90.625, "shear_modulus_gpa": 50.666, "failures": [], "structure_from_the_learned_potential": {"cubic_cell_side_angstrom": 10.657, "positions_angstrom": {"B": [[0.606, 4.19, 4.536], [7.753, 3.503, 5.122], [8.646, 3.1, 8.972], [3.11, 1.522, 0.388], [9.36, 7.516, 7.724], [8.606, 2.819, 0.685], [4.662, 9.924, 8.175], [4.938, 5.125, 2.989], [2.462, 9.858, 6.857], [8.15, 5.763, 0.827], [2.478, 8.997, 4.414], [0.175, 9.417, 6.365], [9.16, 6.747, 2.408], [2.927, 1.123, 8.441]], "N": [[1.179, 9.28, 7.199], [9.577, 0.984, 3.812], [7.775, 4.08, 8.642], [7.44, 7.961, 5.374], [5.844, 4.198, 2.336], [1.867, 6.115, 10.138], [9.996, 6.972, 8.882], [8.253, 3.652, 3.794], [0.595, 3.448, 5.837], [0.323, 3.504, 3.306], [7.604, 10.124, 2.26], [5.52, 9.555, 7.049], [2.308, 0.404, 0.964], [7.811, 6.207, 2.386], [6.344, 7.542, 8.334], [9.811, 9.453, 5.471], [3.322, 10.525, 7.874], [9.839, 7.258, 3.617], [9.032, 2.003, 1.731], [3.634, 2.624, 1.164], [5.036, 5.13, 8.56], [4.795, 10.191, 1.686], [7.217, 6.011, 10.386], [10.022, 2.995, 8.355], [1.243, 5.464, 4.521], [8.422, 4.238, 1.054], [0.714, 8.651, 10.613], [1.971, 2.108, 7.888], [3.026, 9.694, 5.568], [9.567, 6.622, 0.967]], "O": [[9.82, 1.194, 6.49], [2.124, 4.8, 7.692], [6.257, 1.692, 1.016], [3.235, 1.045, 3.521], [4.907, 1.059, 5.736], [3.764, 7.078, 7.075], [3.431, 1.562, 9.676], [2.577, 9.297, 3.1], [6.458, 3.116, 5.374], [8.48, 8.596, 7.692], [3.604, 4.85, 3.04], [9.831, 7.04, 6.476], [8.32, 8.542, 10.27], [3.316, 8.253, 0.446], [7.493, 0.589, 5.499], [4.951, 9.756, 9.504], [1.138, 3.239, 10.249], [8.602, 2.278, 10.098], [3.199, 3.604, 5.594], [5.276, 9.404, 4.312], [8.608, 3.545, 6.151], [5.271, 6.242, 3.737], [5.503, 3.757, 10.407], [5.92, 8.118, 0.486], [1.519, 6.998, 2.103], [10.304, 10.324, 1.494], [1.824, 7.806, 4.657], [0.491, 0.668, 9.719], [6.026, 1.384, 3.426]], "Si": [[9.813, 7.85, 10.38], [4.699, 10.107, 5.601], [2.046, 3.449, 6.732], [6.988, 7.617, 9.979], [6.237, 1.553, 4.999], [4.665, 9.147, 0.336], [6.486, 4.707, 9.442], [3.242, 10.611, 2.386], [6.247, 0.456, 2.104], [1.879, 7.435, 0.547], [9.043, 0.365, 2.249], [5.305, 3.002, 1.173], [9.103, 0.391, 5.281], [9.123, 7.83, 5.161], [7.529, 4.502, 2.538], [0.912, 6.836, 3.608], [9.935, 2.82, 6.661], [0.813, 10.368, 0.367], [4.996, 6.62, 7.976], [0.676, 2.169, 9.099], [6.959, 8.501, 6.97], [9.566, 2.627, 3.226]], "Y": [[3.201, 4.194, 9.755], [10.357, 4.919, 10.145], [3.405, 5.753, 5.107], [1.51, 6.954, 8.029], [6.491, 8.118, 3.203], [2.535, 2.974, 3.216]]}}, "structure_relaxed_by_dft": {"cubic_cell_side_angstrom": 10.641, "positions_angstrom": {"B": [[0.595, 4.197, 4.537], [7.748, 3.51, 5.114], [8.636, 3.082, 8.94], [3.102, 1.521, 0.396], [9.333, 7.497, 7.72], [8.588, 2.799, 0.668], [4.658, 9.913, 8.17], [4.924, 5.128, 2.988], [2.45, 9.833, 6.851], [8.136, 5.744, 0.808], [2.477, 8.984, 4.416], [0.162, 9.417, 6.341], [9.155, 6.726, 2.397], [2.925, 1.099, 8.44]], "N": [[1.157, 9.264, 7.187], [9.564, 0.992, 3.81], [7.756, 4.053, 8.613], [7.422, 7.929, 5.372], [5.824, 4.208, 2.331], [1.874, 6.092, 10.114], [9.968, 6.95, 8.875], [8.231, 3.639, 3.782], [0.613, 3.408, 5.815], [0.319, 3.528, 3.293], [7.591, 10.115, 2.258], [5.51, 9.553, 7.032], [2.298, 0.407, 0.976], [7.8, 6.197, 2.364], [6.309, 7.561, 8.343], [9.779, 9.437, 5.445], [3.305, 10.482, 7.884], [9.83, 7.227, 3.608], [9.03, 1.995, 1.718], [3.629, 2.624, 1.166], [5.042, 5.109, 8.496], [4.791, 10.19, 1.688], [7.208, 6.001, 10.349], [10.031, 3.002, 8.339], [1.243, 5.459, 4.55], [8.403, 4.218, 1.046], [0.721, 8.632, 10.601], [1.981, 2.086, 7.869], [3.019, 9.686, 5.561], [9.565, 6.593, 0.957]], "O": [[9.804, 1.177, 6.499], [2.125, 4.778, 7.662], [6.255, 1.707, 1.022], [3.24, 1.048, 3.53], [4.889, 1.082, 5.751], [3.731, 7.092, 7.085], [3.427, 1.565, 9.669], [2.575, 9.283, 3.097], [6.445, 3.14, 5.384], [8.452, 8.58, 7.686], [3.586, 4.86, 3.041], [9.826, 7.022, 6.469], [8.317, 8.532, 10.269], [3.321, 8.247, 0.442], [7.475, 0.609, 5.503], [4.966, 9.774, 9.502], [1.148, 3.214, 10.247], [8.596, 2.257, 10.064], [3.221, 3.599, 5.578], [5.267, 9.412, 4.297], [8.622, 3.539, 6.132], [5.261, 6.244, 3.746], [5.486, 3.781, 10.39], [5.916, 8.108, 0.501], [1.536, 6.978, 2.099], [10.292, 10.29, 1.508], [1.821, 7.789, 4.658], [0.482, 0.658, 9.714], [6.015, 1.405, 3.435]], "Si": [[9.806, 7.832, 10.372], [4.683, 10.111, 5.591], [2.061, 3.417, 6.708], [6.98, 7.613, 9.969], [6.218, 1.575, 5.014], [4.668, 9.15, 0.338], [6.48, 4.704, 9.407], [3.239, 10.597, 2.393], [6.24, 0.469, 2.116], [1.888, 7.421, 0.538], [9.032, 0.365, 2.249], [5.293, 3.012, 1.169], [9.083, 0.391, 5.278], [9.107, 7.807, 5.15], [7.515, 4.497, 2.529], [0.918, 6.817, 3.603], [9.936, 2.801, 6.65], [0.814, 10.342, 0.377], [4.972, 6.626, 7.98], [0.685, 2.15, 9.086], [6.937, 8.493, 6.957], [9.56, 2.634, 3.208]], "Y": [[3.206, 4.177, 9.718], [10.358, 4.895, 10.137], [3.413, 5.755, 5.122], [1.477, 6.912, 7.967], [6.449, 8.104, 3.188], [2.544, 2.976, 3.238]]}}, "notes_on_the_results": {"known_limit": "Over the 6 cells of amorphous Si₅₁B₃₄Y₁₅ oxynitride with 51% N, 5 of the 85 B atoms have only two neighbours. The learned potential's fast quench often leaves such atoms, so boron's coordination here, and the properties that depend on it, needn't be a real glass's."}, "run_times": ["melt and quench on the learned potential PET-MAD-S 1.6 (with VASP's single points, to correct its pressure), 6 runs (98 to 103 atoms): 3,159 to 7,784 s each on 4 vCPUs (AMD EPYC, Intel Xeon).", "r²SCAN+rVV10 relaxation in VASP, 6 runs (98 to 103 atoms): 177 to 1,131 s each on 16 vCPUs (AMD EPYC, Intel Xeon).", "r²SCAN response to a field in VASP, 4 runs (98 to 103 atoms): 744 to 1,619 s each on 16 vCPUs (AMD EPYC, Intel Xeon).", "r²SCAN+rVV10 force constants in VASP, 4 runs (98 to 103 atoms): 338 to 786 s each on 16 vCPUs (AMD EPYC, Intel Xeon).", "r²SCAN+rVV10 elastic constants in VASP, 6 runs (98 to 103 atoms): 555 to 998 s each on 16 vCPUs (AMD EPYC, Intel Xeon).", "HSE06 levels in VASP, 4 runs (98 to 103 atoms): 126 to 215 s each on 16 vCPUs (AMD EPYC, Intel Xeon).", "r²SCAN optical spectrum in VASP, 4 runs (98 to 103 atoms): 472 to 733 s each on 16 vCPUs (AMD EPYC, Intel Xeon)."]}